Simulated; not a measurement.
{"material": "amorphous Al₃₈In₃₆Sn₂₆ oxide", "family": "amorphous oxide semiconductors", "design": {"base": "In", "second": "Al", "second_percent": 38, "third": "Sn", "third_percent": 26, "fourth": null, "fourth_percent": 0}, "nominal_atomic_percent": {"Al": 14.45, "In": 13.69, "O": 61.98, "Sn": 9.89}, "method": "One cell of this glass, which learned potentials quenched from the melt and DFT then relaxed. One cell's values scatter about the glass's. Springs kept the hot anions from pairing. So fast a quench leaves more disorder than a real glass has, and the composition may really crystallise or unmix. VASP then calculated the cells in r²SCAN+rVV10 at one k-point, without spin. A cell counts as relaxed if no force is over 0.15 eV/Å. A learned potential proposes how the ions follow a strain or a field, and directions in which it slides are pinned. That can leave one cell's modulus a fifth too high. The moduli are Voigt's averages, an upper bound. Neighbours are counted within 1.32 times the cation's usual distance to its three nearest anions, and their means are over the cations. The mean bond length averages each kind of bond's median. The formation energy is from the elements' crystals and molecules, whose runs had their own cutoff and k-meshes, with no correction. The electrons' responses are plain r²SCAN's. The spectrum is of independent electrons on a finer mesh, with the empty bands raised by HSE06's shift. Tauc's line is fitted where α is 30,000 to 200,000 per cm, and no gap is given where it ends well below the cells' lowest transitions. The index is at 633 nm, from ε∞ in a finite field, with that spectrum's dispersion.", "check_against_measurements": {"summary": "Against measurements on dense films and bulk glasses of oxides and oxynitrides, this method's mean error, and its root-mean-square error in a change, were: density 1% low and 5% (45 cases); Young's modulus 18% low and 21% (29 cases); index 1% high and 3% (34 cases); dielectric constant κ 3% low and 37% (76 cases); Tauc gap 13% low and 23% (31 cases, and 1 with no value). Over amorphous materials of all sorts, they were 1% high and 2% for 50 bond lengths, and 1% high and 13% for 53 coordination numbers. No formation energy or thermal conductivity was compared.", "properties": {"density": {"bar": "met", "least_change_taken_as_resolved": "12%"}, "Young's modulus": {"bar": "missed, with an error in a change of 21% (23% among films), against a bar of 11% and 64% for predicting no change", "least_change_taken_as_resolved": "26%"}, "refractive index": {"bar": "missed, with an error in a change of 4.1% among films, against a bar of 3.5% and 19% for predicting no change", "least_change_taken_as_resolved": "7%"}, "dielectric constant κ": {"bar": "missed, with an error in a change of 37% (45% among films), against a bar of 15% and 90% for predicting no change", "least_change_taken_as_resolved": "57%"}, "mean bond length": {"bar": "missed, with an error in a change of 2.7% among films, against a bar of 2% and 22% for predicting no change", "least_change_taken_as_resolved": "4%"}, "mean coordination number": {"bar": "missed, with an error in a change of 13% (15% among films), against a bar of 10% and 69% for predicting no change", "least_change_taken_as_resolved": "17%"}}}, "atoms_in_the_cell": {"Al": 14, "In": 14, "O": 62, "Sn": 10}, "density_g_per_cm3": 5.495, "youngs_modulus_gpa": 110.55, "mean_coordination": 5.132, "mean_bond_length_angstrom": 2.009, "formation_energy_ev_per_atom": -2.255, "static_dielectric_constant": 12.641, "refractive_index": 1.937, "bulk_modulus_gpa": 109.242, "shear_modulus_gpa": 41.518, "electronic_dielectric_constant": 3.603, "hse06_gap_between_levels_at_gamma_ev": 2.56, "failures": [], "structure_from_the_learned_potential": {"cubic_cell_side_angstrom": 10.813, "positions_angstrom": {"Al": [[2.635, 3.202, 10.802], [0.923, 10.12, 6.838], [5.0, 6.345, 5.352], [6.022, 9.551, 8.705], [1.606, 3.511, 5.252], [10.428, 3.26, 9.695], [0.041, 0.295, 9.802], [9.497, 9.03, 0.84], [0.494, 7.272, 2.251], [8.023, 7.498, 5.085], [4.038, 9.145, 6.239], [7.888, 3.959, 8.111], [10.698, 4.181, 1.625], [0.52, 9.807, 3.661]], "In": [[10.476, 5.595, 7.174], [3.474, 4.326, 2.818], [6.275, 9.807, 3.891], [8.828, 6.223, 10.62], [6.033, 6.79, 7.962], [9.263, 4.594, 4.108], [5.769, 4.706, 10.576], [6.102, 8.541, 1.087], [7.659, 1.067, 10.299], [3.319, 0.846, 4.761], [8.9, 0.089, 5.654], [3.134, 5.294, 8.146], [0.871, 7.863, 9.634], [3.436, 10.558, 10.51]], "O": [[2.165, 10.592, 3.275], [10.083, 9.518, 9.963], [9.881, 6.801, 8.866], [7.226, 3.986, 3.769], [4.896, 10.322, 5.257], [1.095, 3.003, 1.127], [5.243, 9.407, 10.272], [2.668, 8.596, 10.435], [2.248, 7.068, 2.038], [1.927, 6.065, 9.665], [8.273, 6.378, 3.763], [10.5, 8.99, 2.315], [0.474, 8.692, 7.718], [6.265, 7.887, 3.073], [5.064, 2.24, 6.579], [1.327, 0.297, 0.23], [6.951, 2.951, 9.239], [2.221, 3.809, 7.002], [10.543, 7.348, 0.577], [10.002, 4.461, 0.057], [7.655, 3.566, 6.438], [9.217, 7.186, 6.354], [10.758, 4.268, 5.484], [1.734, 1.724, 5.861], [5.616, 10.549, 2.104], [4.739, 5.486, 6.84], [6.489, 7.104, 5.828], [9.669, 3.933, 8.248], [10.616, 0.68, 3.024], [7.79, 1.21, 4.314], [5.46, 1.23, 10.582], [1.575, 6.398, 6.902], [5.219, 3.77, 1.642], [0.786, 7.953, 4.072], [2.258, 2.666, 3.606], [4.899, 8.711, 7.658], [7.35, 5.457, 8.936], [9.08, 10.465, 7.573], [7.341, 8.378, 8.567], [4.979, 2.007, 3.798], [7.437, 5.233, 1.016], [2.952, 4.711, 0.85], [2.553, 9.999, 6.274], [3.529, 0.846, 8.611], [9.722, 3.146, 2.671], [8.622, 10.659, 1.094], [5.132, 6.586, 1.151], [3.777, 7.644, 5.286], [0.011, 10.247, 5.328], [0.799, 0.508, 8.187], [3.326, 1.713, 1.05], [8.032, 8.063, 0.561], [1.375, 2.958, 9.468], [4.62, 6.171, 9.498], [9.723, 1.655, 9.992], [7.37, 2.122, 1.383], [8.035, 9.236, 4.787], [4.975, 5.421, 3.887], [2.421, 4.991, 4.519], [6.593, 0.369, 8.459], [10.764, 5.572, 2.672], [4.023, 3.441, 9.476]], "Sn": [[5.266, 1.947, 8.602], [8.828, 1.369, 2.465], [2.09, 2.006, 7.824], [1.53, 1.307, 2.087], [3.24, 6.706, 0.343], [1.979, 6.823, 5.033], [5.386, 1.76, 1.735], [9.256, 8.536, 7.981], [6.556, 5.787, 2.708], [6.38, 2.779, 5.125]]}}, "structure_relaxed_by_dft": {"cubic_cell_side_angstrom": 10.797, "positions_angstrom": {"Al": [[2.627, 3.198, 10.783], [0.922, 10.106, 6.825], [4.996, 6.327, 5.338], [6.021, 9.526, 8.679], [1.6, 3.5, 5.241], [10.419, 3.248, 9.691], [0.042, 0.286, 9.788], [9.48, 9.01, 0.844], [0.492, 7.27, 2.261], [8.02, 7.494, 5.067], [4.033, 9.128, 6.22], [7.892, 3.939, 8.096], [10.69, 4.184, 1.629], [0.506, 9.8, 3.668]], "In": [[10.479, 5.58, 7.166], [3.469, 4.318, 2.812], [6.274, 9.808, 3.878], [8.814, 6.211, 10.598], [6.03, 6.763, 7.945], [9.245, 4.6, 4.107], [5.764, 4.682, 10.546], [6.09, 8.537, 1.085], [7.646, 1.049, 10.28], [3.32, 0.849, 4.753], [8.871, 0.118, 5.668], [3.126, 5.288, 8.138], [0.873, 7.854, 9.629], [3.447, 10.55, 10.505]], "O": [[2.156, 10.572, 3.277], [10.058, 9.501, 9.954], [9.872, 6.784, 8.851], [7.215, 3.995, 3.761], [4.893, 10.312, 5.251], [1.088, 2.998, 1.123], [5.248, 9.396, 10.245], [2.669, 8.591, 10.45], [2.252, 7.046, 2.063], [1.922, 6.06, 9.656], [8.274, 6.389, 3.734], [10.476, 8.983, 2.32], [0.478, 8.681, 7.711], [6.246, 7.885, 3.075], [5.044, 2.242, 6.562], [1.325, 0.296, 0.231], [6.943, 2.941, 9.224], [2.203, 3.808, 6.996], [10.532, 7.337, 0.586], [9.997, 4.461, 0.058], [7.654, 3.542, 6.422], [9.215, 7.17, 6.332], [10.735, 4.244, 5.48], [1.734, 1.72, 5.848], [5.567, 10.539, 2.101], [4.724, 5.465, 6.822], [6.495, 7.069, 5.815], [9.669, 3.908, 8.234], [10.593, 0.686, 3.024], [7.757, 1.215, 4.305], [5.442, 1.225, 10.559], [1.587, 6.4, 6.89], [5.209, 3.768, 1.626], [0.778, 7.955, 4.074], [2.243, 2.664, 3.597], [4.893, 8.686, 7.638], [7.351, 5.437, 8.91], [9.059, 10.456, 7.583], [7.337, 8.352, 8.553], [4.963, 2.019, 3.788], [7.425, 5.216, 1.002], [2.942, 4.705, 0.848], [2.544, 9.974, 6.253], [3.529, 0.832, 8.595], [9.7, 3.151, 2.666], [8.591, 10.634, 1.102], [5.125, 6.586, 1.151], [3.78, 7.63, 5.262], [10.789, 10.244, 5.33], [0.802, 0.505, 8.176], [3.317, 1.718, 1.048], [8.017, 8.04, 0.571], [1.375, 2.943, 9.456], [4.623, 6.161, 9.483], [9.708, 1.646, 9.993], [7.353, 2.119, 1.371], [8.018, 9.237, 4.807], [4.973, 5.407, 3.875], [2.42, 4.978, 4.518], [6.584, 0.364, 8.429], [10.757, 5.569, 2.683], [4.012, 3.432, 9.454]], "Sn": [[5.259, 1.94, 8.58], [8.807, 1.377, 2.462], [2.099, 2.0, 7.81], [1.523, 1.303, 2.086], [3.237, 6.698, 0.354], [1.978, 6.815, 5.013], [5.373, 1.763, 1.726], [9.245, 8.516, 7.956], [6.552, 5.789, 2.692], [6.363, 2.788, 5.106]]}}, "run_times": ["melt and quench on the learned potential PET-MAD-S 1.6 (with VASP's single points, to correct its pressure), 6 runs (97 to 100 atoms): 2,379 to 4,351 s each on 16 vCPUs (AMD EPYC, Intel Xeon).", "r²SCAN+rVV10 relaxation in VASP, 6 runs (97 to 100 atoms): 355 to 709 s each on 16 vCPUs (AMD EPYC, Intel Xeon).", "r²SCAN response to a field in VASP, 4 runs (100 atoms): 1,707 to 3,138 s each on 16 vCPUs (AMD EPYC).", "r²SCAN+rVV10 force constants in VASP, 4 runs (100 atoms): 747 to 1,174 s each on 16 vCPUs (AMD EPYC).", "r²SCAN+rVV10 elastic constants in VASP, 6 runs (97 to 100 atoms): 931 to 1,755 s each on 16 vCPUs (AMD EPYC, Intel Xeon).", "HSE06 levels in VASP, 4 runs (100 atoms): 103 to 471 s each on 16 vCPUs (AMD EPYC, Intel Xeon).", "r²SCAN optical spectrum in VASP, 4 runs (100 atoms): 827 to 2,564 s each on 16 vCPUs (AMD EPYC, Intel Xeon)."]}